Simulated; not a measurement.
{"formula": "YFeCoB2", "space_group": "I-4m2", "property": "optical response and colour of a metal", "method": {"name": "r²SCAN", "program": "dft", "known_error": "In our tests on 21 metals, its reflectance near 633 nm missed the measured one by 4 percentage points in the median, but by 19 to 28 in copper, TiN and AuAl₂, and in an earlier test by 38 in VN."}, "notes": ["The spectrum is that of independent particles, without local fields or spin–orbit coupling. The free electrons' damping isn't calculated, but taken as 0.1 eV. The transitions between bands are smeared by 0.1 eV, and their lifetimes, which would smooth peaks and dips, are left out.", "A reflectance is a flat surface's at normal incidence, and the colour is that of its mirror reflection in daylight. They and ε are means over polarisations. The film is free-standing and has that mean ε, and the sunlight is AM1.5G. The sphere is far smaller than the wavelength, and a value for a range is a mean over photon energy. The dip is the lowest clear local minimum from 390 to 750 nm, and its place is only rough.", "The lowest plasmon is taken as the first energy at which ε₁ rises through zero with an ε₂ under 2, or under 5 if that zero is sharp. The strongest peak of energy loss can lie far higher. Over 8 eV ε₁ often grazes zero, so the plasmon can be many eV wide, and another zero could have counted. Its energy hasn't been tested against measurement.", "The remaining notes are on the crystal's structure and ground state.", "r²SCAN puts the magnetic metals Cr, Fe and Co too low in energy beside many of their compounds, so one that has been made can seem unstable, most of all where that element is among its competing phases."], "structure": {"cell": {"a": 3.597, "c": 9.277}, "sites": [["Y", "2a", 0, 0, 0], ["Fe", "2c", 0, 0.5, 0.25], ["Co", "2d", 0, 0.5, 0.75], ["B", "4e", 0, 0, 0.3363]], "relaxed_in": "r²SCAN", "starting_structure": "a calculated one from the Open Quantum Materials Database"}, "values": {"unscreened_plasma_energy_of_free_electrons_eV": 2.46, "least_unscreened_plasma_energy_over_polarisations_eV": 1.94, "polarisation_of_plasmon_and_onset": "across c", "lowest_plasmon_eV": 18.02, "interband_onset_eV": null, "reflectance_percent": {"450 nm": 31, "550 nm": 41, "633 nm": 46, "650 nm": 46}, "permittivity_at_633_nm": {"ε1": 1.7, "ε2": 14}, "dip_in_reflectance": {"wavelength_nm": 440, "reflectance_percent": 30}, "interband_ε2": {"0.5 eV": 90, "0.75 eV": 31, "1 eV": 19, "1.25 eV": 20, "1.5 eV": 20, "2 eV": 14, "3 eV": 8.3, "5 eV": 8.8}, "colour_CIELAB": {"L*": 71, "a*": -1, "b*": 11, "C*": 11}, "sunlight_absorbed_by_an_opaque_piece_percent": 51, "daylight_through_a_10_nm_film_percent": 36, "width_of_hyperbolic_range_eV": 0.0, "absorption_of_a_small_sphere_in_water_um2_per_um3": {"400 to 700 nm": 18, "700 to 1350 nm": 7.1}, "mean_interband_ε2_from_800_to_2500_nm": 29}, "ground_state": {"method": "r²SCAN", "program": "dft", "energy_above_hull_meV_per_atom": 49, "magnetic_order": "none"}, "notes_on_the_results": {"notes": ["The free electrons' plasma energy is 2.46 eV (2.7 across c and 1.9 along c). The plasmon is given for light polarised across c, where the crystal conducts best. That polarisation's ε₁ first rises through zero at 0.22 eV, but with an ε₂ of 96 that is too damped to count as a plasmon. The lowest zero that is sharp, or has little loss, is the plasmon at 18.02 eV.", "Up to 8 eV, the mean ε₂ of the transitions between bands has local peaks of 118 at 0.4 eV and 11 at 4.1 eV. For light polarised across c, the ε₂ of the transitions between bands is already over 1 at 0.3 eV, the lowest energy that is looked at, so no onset is given. A clear window, in which it stays under 1 just above the plasmon, is looked for only where the plasmon lies under 5 eV.", "At 633 nm, by axis, ε is 3.2 + 16i across c and −1.1 + 8.8i along c. Depending on the polarisation, it reflects 47% across c and 43% along c, a contrast of 4 points.", "Between 0.5 and 5 eV, a small sphere of it in water absorbs with its most prominent peak at 2.64 eV, where its cross-section for each volume is 24 μm² per μm³ and ε is 2.4 + 5.8i for the polarisation that absorbs most. By 5 eV that cross-section has risen further, to 48. The sphere's plasmon needs ε₁ near −3.5 and a small ε₂.", "From 1.37 eV to 2.08 eV, ε₁ is negative for one polarisation and positive for another, and that is the widest of several such stretches. But to count as hyperbolic it has to be larger in size than ε₂ in both, and no such range is 0.05 eV wide. Within that stretch it comes nearest at 1.52 eV, where ε is 4.5 + 19i across c and −4.9 + 20i along c."]}, "run_times": {"this_property": ["r²SCAN single point with independent-particle optics (5 atoms, 972 k-points, 35 empty bands, k·p interpolation between the k-points): 6.8 min on 4 vCPUs (AMD EPYC)."]}}